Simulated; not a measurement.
{"formula": "TlPb2PuBr8", "space_group": "P2/m", "property": "magnetic ground state among collinear orders", "method": {"name": "r²SCAN+U (U = 1 eV on Pu)", "program": "dft", "known_error": "Our tests don't give its error for the magnetic order of a compound of Np or Pu, and it can choose the wrong order, or give one to a crystal that really has none."}, "notes": ["The moments are spins alone, and a site's is that within a sphere whose radius is about 0.4 of its atom's shortest bond.", "The values with spin–orbit coupling rest on a further run, with no atom moved and the spins started along c. All the others leave it out. A small change in an actinide's spin doesn't show that the coupling matters little.", "The moments on plutonium are the spins alone, without the orbital moment, which opposes the spin and is usually as large or larger. The real moments on plutonium, and their order, may be quite different, or they may vanish. With five 5f electrons plutonium's real moment is about 1 μB at most, and with six it is zero, so a larger spin here doesn't mean a larger real moment.", "With spin–orbit coupling a gap in r²SCAN+U is usually too narrow, so it needn't be nearer the real one than the gap without."], "caution": "Some of these results are doubtful; see the notes after them.", "values": {"magnetic_order": "ferromagnetic", "kind_of_order_is_decided_in_this_method": false, "net_moment_μB_per_formula_unit": 5.0, "magnetisation_T": 0.13, "site_moments_μB": {"Pu": 4.81}, "with_spin_orbit": {"sizes_of_spin_moments_μB": {"Pu": 4.64}, "net_spin_moment_μB_per_formula_unit": 4.85}, "without_it_on_the_same_k_points": {"sizes_of_spin_moments_μB": {"Pu": 4.81}, "net_spin_moment_μB_per_formula_unit": 5.0}, "list_of_orders": [{"order": "spins opposed in none of the Pu–Pu pairs at 6.92 Å, all at 7.19 Å and none at 9.20 Å", "energy_meV_per_magnetic_atom": -0.5}, {"order": "spins opposed in all of the Pu–Pu pairs at 6.92 Å, none at 7.19 Å and none at 9.20 Å", "energy_meV_per_magnetic_atom": -0.5}, {"order": "spins opposed in none of the Pu–Pu pairs at 6.92 Å, none at 7.19 Å and all at 9.20 Å", "energy_meV_per_magnetic_atom": -0.5}, {"order": "spins opposed in all of the Pu–Pu pairs at 6.92 Å, all at 7.19 Å and all at 9.20 Å", "energy_meV_per_magnetic_atom": -0.4}, {"order": "parallel spins", "energy_meV_per_magnetic_atom": 0}]}, "structure": {"cell": {"a": 6.921, "b": 9.202, "c": 7.185, "beta": 90.63}, "sites": [["Tl", "1a", 0, 0, 0], ["Pb", "2l", 0.5, 0.2467, 0.5], ["Pu", "1b", 0, 0.5, 0], ["Br", "2m", 0.2636, 0, 0.6286], ["Br", "2n", 0.2393, 0.5, 0.6686], ["Br", "4o", 0.2506, 0.2777, 0.1505]], "relaxed_in": "r²SCAN+U (U = 1 eV on Pu)", "starting_structure": "a calculated one from the Alexandria database"}, "ground_state": {"method": "r²SCAN+U", "program": "dft", "energy_above_hull_meV_per_atom": 43}, "notes_on_the_results": {"notes": ["By their coarse meshes of k-points, the list's energies can be several meV off.", "The lowest orders that were compared lie within 1 meV per magnetic atom of each other, so in this method the crystal would order only below about 10 K, if at all, unless other pairs of spins couple more strongly.", "The magnetic order is undecided, since the lowest states are too close to rank with confidence. One of them has opposed spins and no net moment, and the values are for another.", "This is the lowest state found from eight collinear starts. The list's distances and energies, per Pu, are from rougher runs with fewer k-points, on the structure relaxed from parallel spins. With the full k-points, and relaxed only where that promised a gain, the best other state lies 0.1 meV per Pu higher. The gap depends on the order: in r²SCAN+U and on the same k-points, another state, with opposed spins and no net moment, has a gap that is 0.07 eV wider. The list leaves out further states, from −0.3 up.", "An order of the f orbitals strains the crystal by up to 0.4% and shifts atoms by up to 0.02 Å, which is averaged out in the structure that is given.", "The electrons with a U may settle in several states, and this is the lowest that a search found in this cell. The orbitals with a U have less symmetry than the starting structure, and the atoms were free to follow."]}}